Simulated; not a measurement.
{"formula": "NbON", "space_group": "P2_1/c", "property": "surface energy and band edges", "of": {"face": "(1 1 -1)", "termination": "O, with N at 0.35 Å beneath it as cut"}, "method": {"name": "r²SCAN on a slab, with HSE06 for the band edges that are marked so", "program": "dft", "known_error": "In our tests on ten faces, ionisation energies were on average 0.4 eV off in HSE06 and 0.8 in r²SCAN, and up to 1.1 and 1.7 too low (MgO), and seven faces' affinities 0.3 and 0.4 eV off on average, and up to 0.9 and 1.2; the surface energy is untested."}, "notes": ["The band edges are the crystal's own, and leave out the face's states in the gap.", "The cut breaks 9.6 Nb–N (2.06 to 2.20 Å) and 4.8 Nb–O (1.99 Å) bonds per nm², for the two new faces together.", "The slab is bare and stoichiometric. A learned potential (PET-OMat) chose its cut and starting positions, from which r²SCAN relaxed it, with its middle held. A reconstruction may have been missed.", "The remaining notes are on the crystal's structure and ground state.", "The gap in r²SCAN is typically 20 to 30% too narrow, by our tests."], "structure": {"cell": {"a": 4.982, "b": 5.04, "c": 5.197, "beta": 99.72}, "sites": [["Nb", "4e", 0.2074, 0.0483, 0.2804], ["O", "4e", 0.4394, 0.1782, 0.6503], ["N", "4e", 0.0547, 0.7451, 0.5253]], "relaxed_in": "r²SCAN", "starting_structure": "a measured one from the Crystallography Open Database", "slab": {"atoms": 72, "thickness_A": 18.5, "surface_cell": {"a": 6.56, "b": 7.09, "gamma": 63.9}}}, "values": {"surface_energy_J_per_m2": 1.32, "ionisation_energy_eV": 6.69, "electron_affinity_eV": 4.7, "ionisation_energy_hse06_eV": 7.25, "electron_affinity_hse06_eV": 4.49, "gap_at_face_eV": 1.83, "filled_surface_states_above_valence_top_eV": 0.16, "tensile_surface_stress_averaged_over_directions_N_per_m": 4.4, "outer_atoms_move_out_from_slab_middle_A": {"O": -0.09}}, "ground_state": {"method": "r²SCAN", "program": "dft", "energy_above_hull_meV_per_atom": 0, "magnetic_order": "none"}, "run_times": {"this_property": ["The learned potential PET-OMat, first guess at the structure, which DFT may not use (12 atoms): 10 s on 4 vCPUs (Intel Xeon).", "The learned potential PET-OMat, screening and relaxations of candidate slabs, 3 runs (at most 128 atoms): from 37 s (1 face) to 3.9 min (15 faces) on 16 vCPUs (Intel Xeon), summing to 5.7 min.", "r²SCAN relaxation in a fixed cell, 6 runs (cell with vacuum): from 10 s (24 atoms, 16 k-points, 7 steps) to 39 s (60 atoms, 16 k-points, 6 steps) on 16 vCPUs (AMD EPYC), summing to 2.5 min.", "r²SCAN single point, 7 runs: from 7 s (12 atoms, 80 k-points) to 29 s (36 atoms, 16 k-points, cell with vacuum) on 4 vCPUs (AMD EPYC), summing to 1.7 min.", "r²SCAN single point, 5 runs (cell with vacuum): from 9 s (24 atoms, 20 k-points) to 27 s (60 atoms, 16 k-points) on 16 vCPUs (AMD EPYC), summing to 91 s.", "r²SCAN single point with band energies, 3 runs (cell with vacuum): from 32 s (60 atoms, 16 k-points, bands at 28 k-points) to 60 s (72 atoms, 12 k-points, bands at 20 k-points) on 16 vCPUs (AMD EPYC), summing to 2.1 min.", "r²SCAN single point with band energies, 2 runs (12 atoms, bands at 1 k-point): 7 s (60 k-points) and 8 s (80 k-points) on 4 vCPUs (AMD EPYC).", "HSE06 single point with band energies (12 atoms, 80 k-points, bands at 5 k-points): 19 s on 16 vCPUs (AMD EPYC).", "HSE06 single point, 3 runs (cell with vacuum): from 1.7 min (24 atoms, 9 k-points) to 6.7 min (48 atoms, 4 k-points) on 16 vCPUs (AMD EPYC), summing to 11 min.", "Together these used 6.3 vCPU-hours.", "These runs were for 3 cuts of its faces together."]}}